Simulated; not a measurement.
{"formula": "LaTiS3", "space_group": "Pnma", "property": "relaxed structure and formation energy", "method": {"name": "r²SCAN", "program": "dft", "known_error": "On compounds other than oxides and halides in our tests, it missed measured formation enthalpies by 0.06 eV per atom and volumes by 1.6% on average. Its competing phases and elements may have used any of our builds. Put on one zero, their energies agreed within 0.13 meV per atom in nine of ten, but about one magnetic run in fifty ended in another state."}, "notes": ["A learned potential took the relaxation's first steps, and DFT finished it. No distortion of lower symmetry was looked for, except any that an order of spins or orbitals brings, so the crystal may be unstable against one.", "The hull is built from a list of measured and predicted phases of these elements, in the same method. Most of those were relaxed by a learned potential and then loosely by DFT, which in a few left the potential's cell as it was.", "In our tests the cohesive energies of 22 transition metals missed by 0.4 eV per atom on average, and a compound carries its elements' errors in proportion.", "A label such as S1 counts that element's sites, in the structure's order.", "Our list of phases has no other structure of this formula, so none was compared.", "The relaxed crystal is itself among the listed phases, one from the Materials Project.", "Its gap is called direct or indirect in the zone of the magnetic cell, which is 4 times as large as the crystal's primitive cell and folds its bands.", "r²SCAN can choose the wrong magnetic order, or give one to a crystal that really has none."], "caution": "Some of these results are doubtful; see the notes after them.", "structure": {"cell": {"a": 7.988, "b": 3.814, "c": 13.363}, "sites": [["La", "4c", 0.0811, 0.25, 0.1703], ["Ti", "4c", 0.3533, 0.25, 0.9495], ["S", "4c", 0.2014, 0.25, 0.789], ["S", "4c", 0.3347, 0.25, 0.5076], ["S", "4c", 0.4742, 0.25, 0.1131]], "relaxed_in": "r²SCAN", "before_relaxation": {"source": "a calculated one from the Materials Project", "space_group": "Pnma", "cell": {"a": 8.058, "b": 3.78, "c": 13.249}, "sites": [["La", "4c", 0.0734, 0.25, 0.1703], ["Ti", "4c", 0.3493, 0.25, 0.949], ["S", "4c", 0.2073, 0.25, 0.7856], ["S", "4c", 0.3361, 0.25, 0.5079], ["S", "4c", 0.4734, 0.25, 0.1119]]}}, "values": {"formation_energy_eV_per_atom": -2.063, "energy_above_hull_meV_per_atom": 15, "cohesive_energy_eV_per_atom": 5.56, "band_gap_eV": 0.19, "gap_is_direct": true, "least_direct_gap_eV": 0.19, "density_g_per_cm3": 4.62, "volume_Å3_per_atom": 20.36, "magnetic_order": "antiferromagnetic", "kind_of_order_is_decided_in_this_method": true, "net_moment_μB_per_formula_unit": 0.0, "dimensions_of_bonding": 3, "is_polar": false, "nearest_neighbours_Å": {"Ti–S": 2.39, "La–S": 2.97}, "neighbours": {"La": "9 S at 2.97 to 3.23 Å, 1 Ti at 3.67 Å and 2 La at 3.81 Å", "Ti": "6 S at 2.39 to 2.55 Å [TiS₆ octahedron, angles 82 to 100°]", "S1": "1 Ti at 2.46 Å and 4 La (2 at 3.00 and 2 at 3.03 Å)", "S2": "2 Ti at 2.55 Å (97° apart) and 3 La (2 at 2.97 and 1 at 3.09 Å)", "S3": "3 Ti (1 at 2.39 and 2 at 2.50 Å) and 2 La at 3.02 and 3.23 Å"}, "shortest_distances_of_other_pairs_Å": {"Ti–Ti": 3.31}, "lowest_mixture_of_other_formulas": [{"formula": "La2S3", "space_group": "Pnma", "share_of_atoms": 0.5, "formation_energy_eV_per_atom": -2.517, "structure_is_from": "the Materials Project"}, {"formula": "Ti2S3", "space_group": "Cc", "share_of_atoms": 0.5, "formation_energy_eV_per_atom": -1.641, "structure_is_by_analogy": true}], "energy_above_that_mixture_meV_per_atom": 15}, "notes_on_the_results": {"notes": ["Through its 9 S, La shares faces with 4 La and 1 Ti, edges with 2 La and 4 Ti, and corners with 4 La and 5 Ti. Through its 6 S, Ti shares a face with 1 La, edges with 4 La and 4 Ti, and corners with 5 La.", "The formation energy is relative to double hcp La, ω-Ti (lower in r²SCAN than its usual form) and orthorhombic S₈.", "In its magnetic order, a distortion shifts atoms by up to 0.10 Å, which is averaged out in the structure that is given. Before that averaging, half of Ti has 6 S at 2.39 to 2.58 Å and half has 6 S at 2.39 to 2.58 Å.", "Calculated moments can open a gap as narrow as this crystal's in one that is really a metal, as r²SCAN's do in TaSe₂, though a real gap may also be wider."]}, "run_times": {"relaxation_and_ground_state": ["The learned potential PET-MAD, first guess at the structure, which DFT may not use (20 atoms): 15 s on 4 vCPUs (Intel Xeon).", "r²SCAN single point, 3 runs (20 atoms, spin-polarised): from 26 s (24 k-points) to 83 s (220 k-points) on 4 vCPUs, summing to 2.4 min.", "r²SCAN single point (80 atoms, 32 k-points, spin-polarised, light settings): 4 s on one H100 GPU.", "r²SCAN single point, 2 runs (80 atoms, 32 k-points, spin-polarised, light settings): 47 to 70 s each on 16 vCPUs (AMD EPYC).", "r²SCAN relaxation, 4 runs (spin-polarised): from 55 s (20 atoms, 120 k-points, 5 steps) to 3.6 min (40 atoms, 75 k-points, 10 steps) on 16 vCPUs, summing to 10 min.", "r²SCAN relaxation (20 atoms, 48 k-points, spin-polarised, 7 steps): 5.3 min on 4 vCPUs (Intel Xeon Platinum 8259CL).", "r²SCAN single point, 21 runs: from 10 s (20 atoms, 150 k-points, light settings) to 4.5 min (80 atoms, 72 k-points, spin-polarised) on 16 vCPUs (AMD EPYC), summing to 18 min.", "r²SCAN relaxation, 2 runs (spin-polarised): 58 s (20 atoms, 120 k-points, 4 steps) and 2.7 min (40 atoms, 32 k-points, 12 steps) on 16 vCPUs (AMD EPYC).", "r²SCAN single point with band energies, 2 runs (80 atoms, 72 k-points, spin-polarised): 4.5 min (bands at 31 k-points) and 7.7 min (bands at 60 k-points) on 16 vCPUs (AMD EPYC).", "Together these used 13 vCPU-hours and 4 s of an H100."]}}